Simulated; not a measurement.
{"series": "Loss of Ph from ZnPhZ as a radical, in the gas", "what_changes": "the ligand Z, which stays", "about": "These values are gathered from the members' own records, and the series may have further members that aren't given here. A pair of members is compared in the methods that have both. The methods disagree on it if two put it in opposite orders, each by more than any stated margin, and it's otherwise too close to tell if one is within that margin. Signs are counted likewise. A percentage is null where the mean size is within the margin. Agreement between methods doesn't show that they're right.", "quantities": [{"quantity": "the reaction's enthalpy at 298 K, in kJ/mol", "methods_and_checks": ["Single points, in Gaussian bases, on PBE0-D3(BJ) structures, with shared vibrational and spin–orbit terms. CCSD(T) is in a triple-zeta basis, with MP2's correction to quadruple zeta. A member may never have been made. The check that follows covers only the members that are marked as within it. On 36 measured main-group bond enthalpies (nearly all to H, halogens or alkyls, and none of them to Ga or In), ωB97M-V is off by a mean of 10 kJ/mol (3.1%), and passes the marks that were set beforehand."], "members": [{"member": "ZnHPh (Z = H)", "ωB97M-V": 346.9, "PBE0-D3(BJ)": 330.2, "r²SCAN-D4": 319.7, "ωB97M(2)": 354.3, "CCSD(T)": 362.5}, {"member": "ZnMePh (Z = Me)", "ωB97M-V": 347.4, "PBE0-D3(BJ)": 330.9, "r²SCAN-D4": 320.6, "ωB97M(2)": 355.7, "CCSD(T)": 361.6}, {"member": "ZnPh2 (Z = Ph)", "ωB97M-V": 350.5, "PBE0-D3(BJ)": 334.2, "r²SCAN-D4": 322.4, "ωB97M(2)": 358.3, "CCSD(T)": 364.5}], "agreement": {"margin": 4.0, "all methods": {"on_each_member's_sign": {"agree": 3, "disagree": 0}, "on_each_pair's_order": {"agree": 0, "disagree": 0, "too_close_to_tell": 3}}, "PBE0-D3(BJ) against ωB97M-V": {"on_each_member's_sign": {"agree": 3, "disagree": 0}, "on_each_pair's_order": {"agree": 0, "disagree": 0, "too_close_to_tell": 3}, "mean_difference": -16.5, "mean_absolute_difference_as_percent_of_the_mean_size": 4.7, "mean_absolute_difference_in_changes_between_members_as_percent_of_their_mean_size": null}, "r²SCAN-D4 against ωB97M-V": {"on_each_member's_sign": {"agree": 3, "disagree": 0}, "on_each_pair's_order": {"agree": 0, "disagree": 0, "too_close_to_tell": 3}, "mean_difference": -27.4, "mean_absolute_difference_as_percent_of_the_mean_size": 7.9, "mean_absolute_difference_in_changes_between_members_as_percent_of_their_mean_size": null}, "ωB97M(2) against ωB97M-V": {"on_each_member's_sign": {"agree": 3, "disagree": 0}, "on_each_pair's_order": {"agree": 0, "disagree": 0, "too_close_to_tell": 3}, "mean_difference": 7.83, "mean_absolute_difference_as_percent_of_the_mean_size": 2.2, "mean_absolute_difference_in_changes_between_members_as_percent_of_their_mean_size": null}, "CCSD(T) against ωB97M-V": {"on_each_member's_sign": {"agree": 3, "disagree": 0}, "on_each_pair's_order": {"agree": 0, "disagree": 0, "too_close_to_tell": 3}, "mean_difference": 14.6, "mean_absolute_difference_as_percent_of_the_mean_size": 4.2, "mean_absolute_difference_in_changes_between_members_as_percent_of_their_mean_size": null}}}, {"quantity": "the length of the bond that breaks, in Å", "methods_and_checks": ["Relaxed in PBE0-D3(BJ), in the DFT code. On 33 measured gas-phase bond lengths, PBE0-D3(BJ) is off by a mean of 0.009 Å (0.5%), and passes the marks that were set beforehand."], "members": [{"member": "ZnHPh (Z = H)", "PBE0-D3(BJ)": 1.92}, {"member": "ZnMePh (Z = Me)", "PBE0-D3(BJ)": 1.921}, {"member": "ZnPh2 (Z = Ph)", "PBE0-D3(BJ)": 1.916}]}]}